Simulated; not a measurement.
{"series": "on β-Si₃N₄(0001) with 6.0 NH₂ and 6.0 NH per nm²: first SiHL₃ binds at N–H and loses L as HL; and in this step the grafted group loses L as HL to another N–H", "what_changes": "the ligand L", "about": "These values are gathered from the members' own records, and the series may have further members that aren't given here. A pair of members is compared in the methods that have both. The methods disagree on it if two put it in opposite orders, each by more than any stated margin, and it's otherwise too close to tell if one is within that margin. Signs are counted likewise. A percentage is null where the mean size is within the margin. Agreement between methods doesn't show that they're right.", "quantities": [{"quantity": "the reaction energy, in eV", "methods_and_checks": [{"for": ["Cl"], "about": "Plane-wave PAW DFT on slabs in the DFT code, with no zero-point terms. A learned potential proposed the structures, r²SCAN+rVV10 converged them, and any other method is a single point on those. This sort of step missed our check against measurements. Against 4 measured apparent activation energies, of silanes with silica's OH and of water with Al–CH₃, with zero-point terms added, r²SCAN+rVV10 was off by 0.27 eV on average (31% of their mean size), and too low in 2. On the same structures the error was 0.26 eV (30%) in HSE06-D3(BJ), 0.28 eV (33%) in rev-vdW-DF2, 0.48 eV (56%) in RPBE. Of 5 differences over 0.3 eV between those cases, r²SCAN+rVV10 had the right sign in 3, and was off by 0.45 eV (55%) on average. One reference was measured in supercritical CO₂, and one is our slope through two measured rates. No barrier of a metal precursor, or on a nitride, was checked. As a rough test of energies, one molecule's ligand exchanges in r²SCAN+rVV10 released this share of a whole cycle's measured heat, which includes the film's condensation: 72% for Al₂O₃. RPBE has no dispersion term, so can put a state that dispersion binds, as it does a large adsorbed molecule, far too high. The methods' agreement is therefore also counted without it."}, {"for": ["NMe₂"], "about": "Plane-wave PAW DFT on slabs in the DFT code, with no zero-point terms. A learned potential proposed the structures, r²SCAN+rVV10 converged them, and any other method is a single point on those. This sort of step missed our check against measurements. Against 4 measured apparent activation energies, of silanes with silica's OH and of water with Al–CH₃, with zero-point terms added, r²SCAN+rVV10 was off by 0.27 eV on average (31% of their mean size), and too low in 2. On the same structures the error was 0.26 eV (30%) in HSE06-D3(BJ), 0.28 eV (33%) in rev-vdW-DF2, 0.48 eV (56%) in RPBE. Of 5 differences over 0.3 eV between those cases, r²SCAN+rVV10 had the right sign in 3, and was off by 0.45 eV (55%) on average. One reference was measured in supercritical CO₂, and one is our slope through two measured rates. No barrier of a metal precursor, or on a nitride, was checked. As a rough test of energies, one molecule's ligand exchanges in r²SCAN+rVV10 released this share of a whole cycle's measured heat, which includes the film's condensation: 72% for Al₂O₃. RPBE has no dispersion term, so can put a state that dispersion binds, as it does a large adsorbed molecule, far too high. The methods' agreement is therefore also counted without it. A value “on a cluster” is a hybrid's on the slab, corrected to the named method on a cluster that is cut from it, and so isn't independent of that hybrid's."}], "members": [{"member": "Cl", "note": "Its own record lists a doubt. Its largest rise ends at a product far above its lowest.", "r²SCAN+rVV10": 1.14, "HSE06-D3(BJ)": 1.09, "rev-vdW-DF2": 1.11, "RPBE": 1.14, "ωB97M-V": 1.02}, {"member": "NMe₂", "note": "Its own record lists a doubt. Its step draws two distant sites together, and its energies may be far lower at a closer pair.", "r²SCAN+rVV10": 0.93, "HSE06-D3(BJ)": 0.86, "rev-vdW-DF2": 0.91, "RPBE": 0.57, "ωB97M-V": 0.86}], "agreement": {"margin": 0.03, "all methods but RPBE": {"on_each_member's_sign": {"agree": 2, "disagree": 0}, "on_each_pair's_order": {"agree": 1, "disagree": 0}}, "all methods": {"on_each_member's_sign": {"agree": 2, "disagree": 0}, "on_each_pair's_order": {"agree": 1, "disagree": 0}}, "HSE06-D3(BJ) against r²SCAN+rVV10": {"on_each_member's_sign": {"agree": 2, "disagree": 0}, "on_each_pair's_order": {"agree": 1, "disagree": 0}, "mean_difference": -0.06, "mean_absolute_difference_as_percent_of_the_mean_size": 5.8, "mean_absolute_difference_in_changes_between_members_as_percent_of_their_mean_size": 9.5}, "rev-vdW-DF2 against r²SCAN+rVV10": {"on_each_member's_sign": {"agree": 2, "disagree": 0}, "on_each_pair's_order": {"agree": 1, "disagree": 0}, "mean_difference": -0.025, "mean_absolute_difference_as_percent_of_the_mean_size": 2.4, "mean_absolute_difference_in_changes_between_members_as_percent_of_their_mean_size": 4.8}, "ωB97M-V against r²SCAN+rVV10": {"on_each_member's_sign": {"agree": 2, "disagree": 0}, "on_each_pair's_order": {"agree": 1, "disagree": 0}, "mean_difference": -0.095, "mean_absolute_difference_as_percent_of_the_mean_size": 9.2, "mean_absolute_difference_in_changes_between_members_as_percent_of_their_mean_size": 23.8}, "RPBE against r²SCAN+rVV10": {"on_each_member's_sign": {"agree": 2, "disagree": 0}, "on_each_pair's_order": {"agree": 1, "disagree": 0}, "mean_difference": -0.18, "mean_absolute_difference_as_percent_of_the_mean_size": 17.4, "mean_absolute_difference_in_changes_between_members_as_percent_of_their_mean_size": 171.4}}}]}